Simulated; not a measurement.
{"material": "amorphous SiO₂/largely crystalline HfO₂ with an oxide layer of 75% Be and 25% Ge", "family": "dipole layers between amorphous silica and largely crystalline hafnia", "design": {"dopant": "Be", "codopant": "Ge", "share": 25}, "added_cations_1e14_per_cm2": {"Be": 5.44, "Ge": 1.81}, "method": "Learned potentials made this structure. NEP89 quenched the two films, and PET-MAD relaxed them, and then, with every mass set to 25 u, melted the middle of the stack at 5000 K, held it at 3200 K for 4.5 ps, cooled it to 1400 K in 9 ps and then to 100 K, and relaxed it. r²SCAN at 500 eV (PAW, Γ point, dipole correction) then relaxed it for up to 12 steps, towards 0.12 eV/Å. Atoms tagged 0 stayed where the potentials put them, and those tagged 2 moved as one body. The undoped stacks' and crystalline oxides' values were calculated beforehand in the DFT code, with the same PAW files. A threshold shift is the vacuum step of a blank, which is the same stack with a layer of HfO₂, less this stack's.", "check_against_measurements": "This method missed its check: for six elements, differences between mean shifts were 0.32 V off, where 0.25 was allowed and predicting no change gives 0.44. That supports a large change's direction, and not its size. The other quantities are unchecked. No measured shift was compared for Be. No measured shift was compared for Ge.", "limits": "There is no silicon channel, gate metal or fixed charge, and the layer was put at the interface by hand. The potentials have no explicit long-range electrostatics. PET-MAD's energies favour large dipoles more than r²SCAN's do, so it probably exaggerates differences between layers. The slab's free faces can set its gap. The melt's height is fixed by an assumed volume for each oxide, which the added thickness mostly repeats.", "note": "This is one small glass. Its step scatters from glass to glass by 0.6 to 1.2 V, depending on the layer, so only the mean of many is a prediction. A state's shares are as the DFT code divides it among the atoms, and another division would give other shares.", "zero_of_the_shifts": "The blank only adds HfO₂ to HfO₂, which should shift nothing, yet its vacuum step lies 0.26 ± 0.05 V from that of the stack with no layer, for an unknown cause. So the zero of these shifts is unsure by about that much, and those from the blank were mostly more negative than the measured ones.", "threshold_shift_of_all_cells_V": {"mean": 0.095, "standard_error": 0.079, "cells": 124, "mean_from_the_stack_with_no_layer": 0.355}, "r2SCAN": {"vacuum_step_hafnia_less_silica_eV": -1.969, "slab_gap_eV": 4.208, "highest_filled_state_shares": {"O": 0.94, "Si": 0.0, "Hf": 0.06, "Be": 0.0, "Ge": 0.0}, "lowest_empty_state_shares": {"O": 0.4, "Si": 0.0, "Hf": 0.59, "Be": 0.0, "Ge": 0.01}, "threshold_shift_V": 0.145, "largest_force_left_eV_per_angstrom": 0.094, "dopants": {"Be": {"effective_coordination_number": 3.09, "oxygen_bond_angstrom": 1.562, "share_of_its_oxygens_on_Si": 0.38, "share_of_its_oxygens_on_Hf": 0.81}, "Ge": {"effective_coordination_number": 3.96, "oxygen_bond_angstrom": 1.734, "share_of_its_oxygens_on_Si": 0.38, "share_of_its_oxygens_on_Hf": 0.62}}, "Si_O_Si_bridges": 40, "oxygens_on_one_Si": 16, "O_O_bonds": 0}, "structure_from_the_learned_potentials": {"cell_angstrom": [10.5, 10.5, 28.0], "elements": "O Si O O O O O O Si Si O O O Si O O O Si O O Si O O O Si Si O Si Si Si Si O O O O O O Si Si O Si O Si O O O O O Si Si O O O Si O O O Si O O Si O Si O O Si Si O O O O O Hf O O O Hf O O O O O O O O O Hf O Hf O O O O O O O Hf O O O O O Hf O Hf O O O Hf O Hf Hf Hf O O O Hf O Hf Hf O O O Hf Hf O Hf O Hf O O Hf O O O Hf O Hf Hf Hf O Hf O O O O Be Be O O O O Be Be O Be Ge O O Ge O Be", "tags": "110000110001111101010001101100011000100010010101110001001001010101101000212111222211222212122122111221111212222212121111211221222122111112122111111111111111111111", "positions_angstrom": [[0.426, 4.333, 11.923], [0.829, 1.032, 9.41], [7.84, 9.416, 5.798], [8.157, 5.403, 7.588], [1.144, 0.239, 6.045], [3.814, 4.537, 5.786], [6.021, 8.759, 10.428], [6.557, 0.92, 9.944], [5.002, 1.686, 6.321], [2.759, 5.348, 6.748], [5.724, 2.92, 5.575], [4.18, 10.423, 9.559], [3.452, 8.257, 10.773], [3.154, 9.883, 10.701], [5.28, 7.336, 12.495], [10.05, 3.038, 14.663], [7.448, 3.324, 9.096], [9.509, 5.074, 11.57], [1.737, 1.59, 8.167], [3.256, 0.755, 17.166], [8.158, 5.497, 5.96], [0.932, 2.723, 5.847], [3.029, 6.828, 6.167], [9.255, 4.994, 9.963], [9.635, 8.235, 11.942], [9.995, 9.21, 8.851], [9.791, 8.658, 10.367], [1.277, 3.022, 11.564], [6.322, 9.556, 6.364], [4.019, 7.942, 6.782], [8.679, 4.283, 8.638], [5.185, 6.138, 10.167], [0.375, 8.877, 12.854], [1.177, 5.092, 6.647], [6.14, 9.698, 7.982], [0.122, 8.522, 5.802], [2.024, 2.013, 15.355], [4.744, 5.787, 8.644], [5.435, 4.437, 6.029], [9.903, 0.354, 8.9], [4.963, 7.617, 10.924], [5.652, 0.36, 5.704], [0.051, 3.935, 6.425], [1.301, 5.194, 15.377], [9.838, 3.474, 7.82], [5.216, 3.289, 10.11], [8.956, 8.503, 7.838], [1.688, 10.425, 10.266], [0.658, 9.72, 14.2], [6.185, 2.344, 9.228], [4.578, 7.365, 8.219], [5.369, 8.294, 5.95], [9.338, 4.465, 5.471], [4.958, 6.005, 13.368], [8.583, 6.984, 5.56], [2.973, 9.179, 6.692], [0.418, 2.174, 10.482], [1.333, 9.26, 6.649], [5.412, 1.902, 7.866], [2.698, 3.3, 10.856], [9.041, 8.372, 6.216], [3.52, 0.02, 12.126], [1.845, 1.586, 6.547], [7.213, 2.673, 14.236], [5.596, 4.886, 7.591], [2.506, 2.232, 16.913], [5.76, 10.062, 9.491], [3.397, 1.702, 6.138], [8.288, 8.692, 12.664], [3.217, 5.222, 8.331], [0.969, 8.95, 8.206], [6.674, 5.241, 5.33], [6.373, 7.627, 22.243], [0.336, 9.186, 15.668], [10.329, 5.888, 22.616], [4.069, 5.905, 19.088], [7.896, 9.111, 16.863], [3.297, 3.686, 16.965], [2.271, 9.384, 22.664], [5.076, 9.376, 22.613], [2.589, 4.129, 20.84], [10.37, 4.14, 20.653], [6.228, 9.837, 17.609], [2.299, 9.911, 14.503], [2.271, 5.878, 22.658], [7.845, 0.63, 20.852], [6.371, 0.627, 22.24], [7.517, 9.38, 22.67], [3.097, 5.943, 16.262], [10.376, 0.631, 20.656], [8.621, 5.475, 15.203], [10.321, 2.391, 22.607], [2.595, 0.629, 20.848], [1.686, 7.374, 16.998], [5.126, 7.621, 20.655], [7.848, 7.634, 20.859], [2.262, 9.265, 16.602], [4.758, 2.42, 12.833], [9.049, 2.446, 18.999], [5.119, 4.126, 20.647], [2.265, 2.383, 22.658], [4.976, 1.082, 14.826], [4.933, 0.642, 18.49], [8.99, 0.727, 16.856], [3.356, 1.057, 13.777], [10.378, 7.645, 20.664], [4.999, 5.59, 16.94], [7.842, 4.135, 20.847], [3.709, 5.878, 21.13], [7.512, 2.38, 22.658], [8.96, 5.884, 21.143], [1.122, 4.132, 22.236], [4.965, 4.101, 18.39], [5.124, 0.623, 20.652], [1.065, 9.589, 18.249], [5.074, 5.872, 22.608], [4.982, 7.609, 18.327], [4.005, 9.321, 19.03], [0.306, 7.466, 18.484], [8.128, 5.87, 17.372], [5.07, 2.379, 22.606], [3.932, 8.027, 16.662], [9.361, 7.526, 17.132], [1.127, 7.634, 22.246], [1.122, 0.633, 22.241], [7.407, 7.785, 15.155], [3.711, 9.38, 21.135], [7.517, 5.877, 22.668], [8.955, 2.384, 21.133], [9.283, 5.836, 19.04], [10.327, 9.392, 22.627], [3.706, 2.38, 21.129], [9.648, 4.28, 17.034], [7.778, 10.15, 14.901], [8.996, 9.496, 18.905], [0.262, 4.075, 18.668], [1.151, 2.291, 17.919], [6.367, 4.128, 22.235], [10.159, 0.557, 18.51], [8.964, 9.384, 21.147], [2.596, 7.632, 20.852], [8.68, 1.383, 14.995], [6.274, 2.137, 18.214], [10.403, 0.707, 14.094], [4.287, 4.974, 12.345], [1.674, 2.246, 12.949], [7.499, 6.383, 14.584], [7.414, 4.139, 13.55], [1.307, 5.66, 18.655], [6.425, 5.433, 13.925], [6.929, 7.398, 17.888], [3.862, 6.247, 14.509], [5.775, 2.076, 14.022], [0.825, 2.151, 14.29], [3.89, 2.41, 19.072], [7.72, 8.851, 14.041], [10.203, 4.632, 15.376], [7.059, 4.387, 18.2], [9.753, 6.617, 12.004], [4.279, 3.474, 11.528], [8.343, 4.392, 12.415], [7.565, 2.904, 18.462]]}, "structure_after_r2SCAN": {"cell_angstrom": [10.5, 10.5, 28.0], "elements": "O Si O O O O O O Si Si O O O Si O O O Si O O Si O O O Si Si O Si Si Si Si O O O O O O Si Si O Si O Si O O O O O Si Si O O O Si O O O Si O O Si O Si O O Si Si O O O O O Hf O O O Hf O O O O O O O O O Hf O Hf O O O O O O O Hf O O O O O Hf O Hf O O O Hf O Hf Hf Hf O O O Hf O Hf Hf O O O Hf Hf O Hf O Hf O O Hf O O O Hf O Hf Hf Hf O Hf O O O O Be Be O O O O Be Be O Be Ge O O Ge O Be", "tags": "110000110001111101010001101100011000100010010101110001001001010101101000212111222211222212122122111221111212222212121111211221222122111112122111111111111111111111", "positions_angstrom": [[0.341, 4.304, 11.93], [0.804, 1.052, 9.393], [7.84, 9.416, 5.798], [8.157, 5.403, 7.588], [1.144, 0.239, 6.045], [3.814, 4.537, 5.786], [5.961, 8.775, 10.436], [6.569, 0.915, 9.936], [5.002, 1.686, 6.321], [2.759, 5.348, 6.748], [5.724, 2.92, 5.575], [4.166, 10.47, 9.567], [3.387, 8.267, 10.683], [3.124, 9.897, 10.681], [5.093, 7.336, 12.475], [9.814, 2.936, 14.446], [7.448, 3.324, 9.096], [9.425, 5.03, 11.543], [1.737, 1.59, 8.167], [2.93, 0.63, 16.995], [8.158, 5.497, 5.96], [0.932, 2.723, 5.847], [3.029, 6.828, 6.167], [9.264, 5.007, 9.934], [9.525, 8.167, 11.888], [9.995, 9.21, 8.851], [9.78, 8.614, 10.341], [1.166, 2.996, 11.502], [6.322, 9.556, 6.364], [4.019, 7.942, 6.782], [8.679, 4.283, 8.638], [5.199, 6.154, 10.155], [0.233, 8.764, 12.848], [1.177, 5.092, 6.647], [6.14, 9.698, 7.982], [0.122, 8.522, 5.802], [1.744, 1.939, 15.249], [4.744, 5.787, 8.644], [5.435, 4.437, 6.029], [9.903, 0.354, 8.9], [4.89, 7.628, 10.884], [5.652, 0.36, 5.704], [0.051, 3.935, 6.425], [1.027, 5.09, 15.211], [9.838, 3.474, 7.82], [5.197, 3.257, 10.12], [8.956, 8.503, 7.838], [1.662, 10.471, 10.276], [0.48, 9.663, 14.151], [6.185, 2.34, 9.226], [4.578, 7.365, 8.219], [5.369, 8.294, 5.95], [9.338, 4.465, 5.471], [4.717, 5.944, 13.234], [8.583, 6.984, 5.56], [2.973, 9.179, 6.692], [0.287, 2.192, 10.416], [1.333, 9.26, 6.649], [5.412, 1.902, 7.866], [2.578, 3.206, 10.75], [9.041, 8.372, 6.216], [3.484, -0.037, 12.14], [1.845, 1.586, 6.547], [7.006, 2.636, 14.109], [5.596, 4.886, 7.591], [2.213, 2.136, 16.809], [5.74, 10.076, 9.484], [3.397, 1.702, 6.138], [8.133, 8.628, 12.51], [3.217, 5.222, 8.331], [0.969, 8.95, 8.206], [6.674, 5.241, 5.33], [5.978, 7.474, 21.995], [0.104, 9.212, 15.64], [9.934, 5.736, 22.368], [3.672, 5.757, 18.834], [7.587, 9.011, 16.643], [2.996, 3.602, 16.793], [1.876, 9.232, 22.415], [4.68, 9.223, 22.364], [2.194, 3.976, 20.591], [9.975, 3.987, 20.405], [5.926, 9.765, 17.364], [2.112, 9.839, 14.466], [1.876, 5.726, 22.409], [7.45, 0.477, 20.604], [5.976, 0.475, 21.991], [7.122, 9.228, 22.421], [2.797, 5.809, 16.112], [9.981, 0.479, 20.408], [8.374, 5.403, 14.927], [9.926, 2.239, 22.359], [2.2, 0.477, 20.6], [1.388, 7.248, 16.83], [4.731, 7.469, 20.406], [7.453, 7.482, 20.61], [2.03, 9.144, 16.556], [4.535, 2.449, 12.828], [8.7, 2.312, 18.769], [4.724, 3.973, 20.398], [1.87, 2.231, 22.41], [4.753, 1.166, 14.871], [4.619, 0.501, 18.262], [8.698, 0.661, 16.638], [3.172, 1.013, 13.764], [9.983, 7.493, 20.415], [4.759, 5.479, 16.771], [7.447, 3.983, 20.598], [3.314, 5.726, 20.882], [7.117, 2.228, 22.41], [8.565, 5.732, 20.894], [0.726, 3.98, 21.988], [4.668, 3.951, 18.172], [4.729, 0.47, 20.403], [0.752, 9.42, 18.17], [4.679, 5.719, 22.36], [4.68, 7.425, 18.118], [3.641, 9.17, 18.758], [-0.048, 7.332, 18.258], [7.774, 5.763, 17.088], [4.675, 2.227, 22.357], [3.653, 7.861, 16.467], [9.048, 7.395, 16.873], [0.732, 7.482, 21.998], [0.727, 0.48, 21.993], [7.117, 7.687, 14.924], [3.316, 9.227, 20.887], [7.122, 5.724, 22.419], [8.56, 2.232, 20.885], [8.9, 5.704, 18.789], [9.932, 9.24, 22.379], [3.311, 2.227, 20.88], [9.317, 4.179, 16.773], [7.526, 10.066, 14.68], [8.637, 9.372, 18.642], [-0.121, 3.951, 18.432], [0.825, 2.167, 17.759], [5.972, 3.976, 21.986], [9.847, 0.411, 18.28], [8.569, 9.232, 20.899], [2.201, 7.479, 20.603], [8.446, 1.286, 14.78], [5.931, 2.038, 18.119], [10.214, 0.621, 13.943], [4.036, 4.995, 12.138], [1.536, 2.163, 12.854], [7.268, 6.314, 14.306], [7.237, 4.072, 13.405], [0.931, 5.521, 18.465], [6.185, 5.327, 13.723], [6.625, 7.311, 17.665], [3.616, 6.095, 14.379], [5.543, 2.114, 14.003], [0.602, 2.052, 14.142], [3.498, 2.264, 18.814], [7.47, 8.767, 13.839], [9.928, 4.538, 15.136], [6.76, 4.255, 17.943], [9.629, 6.559, 12.008], [4.135, 3.435, 11.447], [8.212, 4.325, 12.3], [7.247, 2.795, 18.252]]}, "run_times": ["melt and quench of 2 cells with the learned potential PET-MAD, 64 runs (162 atoms): 2,275 to 5,627 s each on 4 vCPUs (AMD EPYC, Intel Xeon).", "r²SCAN relaxation, 128 runs (162 atoms): 109 to 960 s each on 16 vCPUs (AMD EPYC, Intel Xeon).", "HSE06 single point, 4 runs (162 atoms): 334 to 816 s each on 16 vCPUs (AMD EPYC, Intel Xeon)."]}